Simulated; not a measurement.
{"series": "Core levels after adsorption of NHx on amorphous SiO₂ with 4.1 OH per nm²", "what_changes": "the number of H", "about": "These values are gathered from the members' own records, and the series may have further members that aren't given here. A pair of members is compared in the methods that have both. The methods disagree on it if two put it in opposite orders, each by more than any stated margin, and it's otherwise too close to tell if one is within that margin. Signs are counted likewise. A percentage is null where the mean size is within the margin. Agreement between methods doesn't show that they're right.", "quantities": [{"quantity": "N 1s binding energy from the clean face's vacuum level, in eV", "methods_and_checks": ["Plane-wave PAW DFT in VASP 6.6.1, as the difference of total energies with and without a core hole, corrected on a surface for the hole's periodic images. Each functional takes the same structure, which r²SCAN+rVV10 in our DFT code relaxed, mostly from a learned potential's proposal. Each element's binding energies are tied to one measured line, so the functionals' agreement on their size shows little, and it's their changes between members that test them. The runs have a frozen core, and on our test molecules r²SCAN's 2p shifts of Al, Si, P and S were on average 6 to 7% larger than all-electron PySCF's, by up to 0.6 eV, and some metals' were off by as large a share or more. A small shift whose initial- and final-state parts nearly cancel can be off by a larger one. A member with unlike atoms of an element gives the sort that its note names. Unless the quantity names an element, that atom can be of another element from one member to the next, as the one that binds comes first. Outside metals each face has its own zero, its vacuum level, so a change of binding energy between faces includes that of their potentials, and spectra wouldn't show it as it stands. Members can differ in their site and coverage, and their own records have the known errors."], "members": [{"member": "N", "note": "1s of N, bonded to O and Si of the surface; its own record has a doubt; its sort is unchecked against measurements. Its energy was slow to settle, probably as electrons drifted into a level that the hole pulls down, so every functional's value may include some or all of that transfer.", "HSE06": 406.06, "PBEsol": 405.59}, {"member": "NH3", "note": "1s of N in NH3 (which has no bond to the surface), bonded to 3 H; its sort is unchecked against measurements", "r²SCAN": 405.66, "PBEsol": 405.59}]}]}